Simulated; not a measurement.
{"formula": "HgIn2S4", "space_group": "Fd-3m", "property": "the gap and the moments in a hybrid functional", "method": {"name": "a hybrid functional, starting from the crystal as relaxed in r²SCAN", "program": "dft", "settings": {"hybrid": "PBE0"}, "run_in": "PBE0", "as_run": ["The DFT code calculated the crystal as relaxed in r²SCAN, with no atom moved, in PBE0, which has 25% exact exchange at every range, with the rest of exchange and correlation from PBE."], "in_general": "Bands and any moments are made self-consistent in the hybrid from the ground state's magnetic order, with atoms held and without spin–orbit coupling. The less a crystal screens, the more exact exchange it needs. In our tests against 125 nonmagnetic solids' measured gaps, HSE06 was mostly nearer where PBE0 gave under 5 eV, which averaged 0.5 too wide. PBE0 was nearer above. Beyond 6.5 eV both fell short. The DFT code gives the levels and the moments, and our own scripts find the band edges among them."}, "notes": ["The DFT code calculated the crystal as relaxed in r²SCAN, with no atom moved, in PBE0, which has 25% exact exchange at every range, with the rest of exchange and correlation from PBE."], "values": {"band_gap_by_PBE0_in_eV": 2.04}, "structure": {"origin_choice": 2, "cell": {"a": 10.943}, "sites": [["Hg", "8a", 0.125, 0.125, 0.125], ["In", "16d", 0.5, 0.5, 0.5], ["S", "32e", 0.2601, 0.2601, 0.2601]], "relaxed_in": "r²SCAN", "starting_structure": "a measured one from the Crystallography Open Database"}, "notes_on_the_results": {"notes": ["Band gap (PBE0): 2.04 eV, indirect, from a point near k = (0.56, 0.56, 0) to Γ. The least direct gap is 2.32 eV, at Γ. r²SCAN's own gap is 0.93 eV, and its least direct gap is 1.20 eV. Here k is in the reciprocal axes of the conventional cell."]}, "run_times": {"this_calculation": ["PBE0 single point (14 atoms, 4×4×4 k-mesh): 38 s on 16 vCPUs (Intel Xeon).", "PBE0 single point with band energies (14 atoms, 4×4×4 k-mesh, bands at 1 k-point): 45 s on 16 vCPUs (Intel Xeon).", "Together these used 22 vCPU-minutes."]}}